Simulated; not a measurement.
{"material": "AlN with Gd on 16.7% of the cation sites, as a (0001) film at -1% biaxial strain", "series": ["AlN with 8 X on cation sites, in a cell of 48 formula units, as a film at -1% strain: the element X changes", "AlN with n Gd on cation sites, in a cell of 48 formula units, as a film at -1% strain: the number n changes", "AlN with 8 Gd on cation sites, in a cell of 48 formula units, as a film: the strain changes"], "method": "Plane-wave PAW DFT in our DFT code, with static nuclei, in a neutral periodic cell of 48 formula units, Al40Gd8N48. Structures were searched with the learned potential PET-MAD, which also proposed the steps, and relaxed on r²SCAN+rVV10's forces at the k-point (¼, ¼, ¼). Values in r²SCAN, PBEsol and LDA are each relaxed again in that functional, on its own lattice, and HSE06's are single points on the r²SCAN+rVV10 structures. Energies, gaps and charges are taken on four k-points that include Γ, after a search for lower electronic states, which also tries spin in the main method, and in the others if the gap is narrow. A gap is between the last filled and the first empty level there, a defect's included. The smooth cutoff is centred at 570 eV, or 510 eV in HSE06. The film is a bulk cell with no surfaces, whose plane is held at this strain from the same composition's stress-free wurtzite phase (positive is tensile). Its height is free. The cations are in one fixed quasi-random arrangement. The 4f shell of Gd is held in the core. Coordinations are Hoppe's effective ones, with their weighted bond lengths. The layered structure is the wurtzite's own cell, relaxed with each column's mean buckling held at zero, so it needn't be a minimum. Two cells' levels are lined up by the mean electrostatic potential at their N atoms. There is no vibrational, surface or interface energy.", "known_errors": ["The checks against measurements give mean differences, for r²SCAN+rVV10 unless another method is named. Our marks were set beforehand. A value's is in brackets, and changes between compositions or stresses have to be within 50% of their size, with 80% going the right way.", "The lattice constant a, against AlScN and GaScN films: 0.8% off on 13 values (mark 1%); the changes are 31% off; 9 of 9 go the right way. This met our marks.", "The ratio c/a, against AlScN, AlBN, GaScN and ZnMgO films: 0.9% off on 20 values (mark 1.5%); the changes are 33% off; 12 of 12 go the right way. This met our marks.", "The HSE06 gap, against AlScN, AlBN, AlYN and ZnMgO films: 12% off on 13 values (mark 10%); the changes are 39% off; 7 of 8 go the right way. This missed our marks.", "The dopant's share past which rock salt is lower than wurtzite, against where it first appears in films: 33% off on 4 values (mark 25%). This missed our marks. It's 49% against 35 to 40% in AlScN, 37% against 58% in ZnMgO, and 19% against 30% in AlCrN.", "Other dopants weren't checked, nor the effects of vacancies or strain.", "VASP's r²SCAN+rVV10 differs by 1% on 7 energies (of 339 meV per formula unit on average).", "In undoped crystals, on 33 energies (of 350 meV per formula unit on average), the differences from the RPA are 3% for r²SCAN+rVV10, 5% for r²SCAN, 9% for PBEsol, 6% for LDA and 4% for HSE06.", "A doped cell's stress-free phases are searched twice, the second time harder. So a lower form may remain.", "Another quasi-random arrangement of the dopants changed 36 energies between phases by 5% on average, and 27 meV per formula unit at most."], "energy_over_the_wurtzite_phase_meV_per_formula_unit": {"layered hexagonal (held flat)": {"r²SCAN+rVV10": 493.4, "r²SCAN": 490.6, "PBEsol": 452.8, "LDA": 468.1, "HSE06": 486.9, "methods_agree_on_the_sign": "yes"}}, "lowest_of_these": {"r²SCAN+rVV10": "wurtzite", "r²SCAN": "wurtzite", "PBEsol": "wurtzite", "LDA": "wurtzite", "HSE06": "wurtzite"}, "changes": {"from": "AlN with Gd on 16.7% of the cation sites, as a (0001) film at 0% biaxial strain", "the layered hexagonal (held flat) phase's energy over the wurtzite phase's, in meV per formula unit": {"r²SCAN+rVV10": 63.5, "r²SCAN": 60.5, "PBEsol": 65.6, "LDA": 68.9, "HSE06": 61.9, "methods_agree_on_the_sign": "yes"}, "the wurtzite phase's gap, in eV": {"r²SCAN+rVV10": 0.05, "r²SCAN": 0.04, "PBEsol": 0.03, "LDA": 0.05, "HSE06": 0.04, "methods_agree_on_the_sign": "too close to tell"}, "the wurtzite phase's last filled and first empty levels, in eV": {"HSE06": [0.02, 0.06]}}, "phases": {"wurtzite": {"search": "PET-MAD relaxed 17 starts, of which 17 kept this phase, and r²SCAN+rVV10 refined 1.", "r²SCAN+rVV10": {"a_A": 3.195, "c_A": 5.144, "c_over_a": 1.61, "mean_u": 0.3818, "least_and_most_buckling_of_a_column_A": [0.21, 0.74], "volume_per_cation_site_A3": 22.74, "by_element": {"Al": {"coordination": 4.0, "bond_A": 1.9, "bader_charge_e": 2.49}, "Gd": {"coordination": 4.0, "bond_A": 2.227, "bader_charge_e": 1.86}, "N": {"coordination": 3.6, "bond_A": 1.915, "bader_charge_e": -2.39}}, "mean_stress_in_the_plane_GPa": -3.7}, "r²SCAN": {"a_A": 3.2, "c_A": 5.152}, "PBEsol": {"a_A": 3.202, "c_A": 5.144}, "LDA": {"a_A": 3.176, "c_A": 5.103}, "gap_eV": {"r²SCAN+rVV10": 3.76, "r²SCAN": 3.78, "PBEsol": 3.13, "LDA": 3.28, "HSE06": 4.49}}, "layered hexagonal (held flat)": {"r²SCAN+rVV10": {"a_A": 3.195, "c_A": 4.878, "c_over_a": 1.527, "mean_u": 0.5, "least_and_most_buckling_of_a_column_A": [0.0, 0.0], "volume_per_cation_site_A3": 21.57, "by_element": {"Al": {"coordination": 3.3, "bond_A": 1.818, "bader_charge_e": 2.5}, "Gd": {"coordination": 4.1, "bond_A": 2.196, "bader_charge_e": 1.86}, "N": {"coordination": 3.0, "bond_A": 1.827, "bader_charge_e": -2.4}}, "mean_stress_in_the_plane_GPa": -27.4}, "r²SCAN": {"a_A": 3.2, "c_A": 4.924}, "PBEsol": {"a_A": 3.202, "c_A": 4.81}, "LDA": {"a_A": 3.176, "c_A": 4.752}, "gap_eV": {"r²SCAN+rVV10": 2.71, "r²SCAN": 2.8, "PBEsol": 2.15, "LDA": 2.09, "HSE06": 3.4}, "last_filled_and_first_empty_levels'_shifts_from_the_wurtzite_phase_eV": {"HSE06": [0.83, -0.26]}}}, "r²SCAN+rVV10_structure_of_the_wurtzite_phase": {"cell_A": [[9.586, 0.0, 0.0], [0.0, 11.068, 0.0], [0.0, 0.0, 10.289]], "fractional_positions": {"Al": "0.0029 0.0002 0.9984; 0.1612 0.2470 0.9967; 0.9962 0.1610 0.2448; 0.1615 0.4078 0.2434; 0.9918 0.9999 0.4992; 0.1521 0.2517 0.4946; 0.9959 0.1656 0.7481; 0.1604 0.4073 0.7540; 0.0093 0.5048 0.9936; 0.1583 0.7550 0.0042; 0.0047 0.6760 0.2472; 0.1569 0.9262 0.2457; 0.9938 0.5005 0.5089; 0.1512 0.7587 0.5017; 0.9947 0.6687 0.7500; 0.1538 0.9214 0.7554; 0.3276 0.9991 0.9997; 0.4984 0.2520 0.0069; 0.3280 0.1758 0.2428; 0.5099 0.3999 0.2468; 0.5071 0.2444 0.4904; 0.3270 0.1574 0.7527; 0.3289 0.4898 0.0160; 0.4974 0.7527 0.9978; 0.5035 0.9279 0.2546; 0.5108 0.7555 0.5142; 0.5002 0.9198 0.7519; 0.8325 0.2533 0.9900; 0.6715 0.1597 0.2564; 0.6757 0.9961 0.5003; 0.8329 0.2487 0.5080; 0.6672 0.1613 0.7400; 0.8414 0.4192 0.7517; 0.6665 0.5011 0.9993; 0.8453 0.7505 0.9944; 0.8425 0.9196 0.2555; 0.6772 0.5002 0.5145; 0.8354 0.7486 0.5094; 0.6768 0.6731 0.7537; 0.8410 0.9145 0.7455", "Gd": "0.3306 0.0071 0.4942; 0.5086 0.3960 0.7543; 0.3285 0.6724 0.2412; 0.3296 0.4887 0.4800; 0.3247 0.6717 0.7514; 0.6703 0.0041 0.9973; 0.8480 0.4119 0.2520; 0.6701 0.6761 0.2510", "N": "0.9973 0.0042 0.1844; 0.1556 0.2460 0.1818; 0.9923 0.1630 0.4360; 0.1249 0.4057 0.4237; 0.9969 0.0057 0.6856; 0.1616 0.2438 0.6869; 0.9971 0.1650 0.9343; 0.1667 0.4109 0.9407; 0.0313 0.5200 0.1748; 0.1466 0.7716 0.1832; 0.9955 0.6629 0.4379; 0.1391 0.9132 0.4275; 0.0054 0.5015 0.6958; 0.1347 0.7673 0.6836; 0.0054 0.6661 0.9335; 0.1645 0.9182 0.9424; 0.3304 0.0072 0.1979; 0.5065 0.2360 0.1902; 0.3273 0.2026 0.4240; 0.5371 0.4043 0.4360; 0.3246 0.9925 0.7107; 0.4931 0.2097 0.6690; 0.3324 0.1680 0.9423; 0.4954 0.4178 0.9671; 0.3365 0.4674 0.2053; 0.5004 0.7824 0.1729; 0.3318 0.6939 0.4713; 0.5232 0.9090 0.4372; 0.3167 0.4817 0.6923; 0.5235 0.7619 0.6951; 0.3275 0.6599 0.9804; 0.4781 0.9092 0.9321; 0.6738 0.9982 0.2144; 0.8300 0.2254 0.1739; 0.6740 0.1617 0.4427; 0.8341 0.4144 0.4704; 0.6731 0.9965 0.6950; 0.8321 0.2507 0.6932; 0.6598 0.1959 0.9203; 0.8396 0.4212 0.9440; 0.6546 0.4905 0.1786; 0.8568 0.7651 0.1778; 0.6694 0.6638 0.4681; 0.8354 0.9107 0.4441; 0.6876 0.5115 0.6986; 0.8369 0.7517 0.6930; 0.6696 0.6702 0.9456; 0.8579 0.9075 0.9272"}}, "run_times": ["one phase's search with PET-MAD, and its r²SCAN+rVV10 relaxations in our DFT code (96 atoms): 171 s on 4 vCPUs (AMD EPYC).", "one phase's search with PET-MAD, and its r²SCAN+rVV10 relaxations in our DFT code (96 atoms): 135 s on 8 vCPUs (AMD EPYC).", "one phase's r²SCAN+rVV10 relaxations in our DFT code as a clamped film, with starts and steps from PET-MAD (96 atoms): 102 s on 8 vCPUs (AMD EPYC).", "one route's r²SCAN+rVV10 relaxations and elastic bands in our DFT code, with starts and steps from PET-MAD (96 atoms): 1,203 s on 8 vCPUs (Intel Xeon).", "r²SCAN+rVV10 single points in our DFT code, with a search for lower electronic states and Bader charges (96 atoms): 1,014 s on 8 vCPUs (Intel Xeon).", "the phases, bands and saddle relaxed again in r²SCAN, in our DFT code, with steps from PET-MAD (96 atoms): 1,287 s on 8 vCPUs (Intel Xeon).", "r²SCAN single points in our DFT code, with a search for lower electronic states (96 atoms): 261 s on 8 vCPUs (Intel Xeon).", "the phases, bands and saddle relaxed again in PBEsol, in our DFT code, with steps from PET-MAD (96 atoms): 546 s on 8 vCPUs (Intel Xeon).", "PBEsol single points in our DFT code, with a search for lower electronic states (96 atoms): 220 s on 8 vCPUs (Intel Xeon).", "the phases, bands and saddle relaxed again in LDA, in our DFT code, with steps from PET-MAD (96 atoms): 311 s on 8 vCPUs (AMD EPYC).", "LDA single points in our DFT code, with a search for lower electronic states (96 atoms): 140 s on 8 vCPUs (Intel Xeon).", "HSE06 single points in our DFT code, with a search for lower electronic states (96 atoms): 557 s on 16 vCPUs (Intel Xeon)."]}